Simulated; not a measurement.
{"property": "adsorption energy", "adsorbate": "Br", "adsorbate_name": "bromine atom", "adsorbate_formula": "Br", "surface": "Ir(111), with a quarter layer of O in fcc hollows (2×2)", "series": ["Adsorption of single atoms on Ir(111), with a quarter layer of O in fcc hollows (2×2), changing the element"], "definition": "The energy of the slab with one adsorbate, less those of the relaxed clean slab and the free adsorbate, so that a negative one means binding. It has no zero-point, thermal or spin–orbit term.", "method": "Plane-wave PAW DFT, with a dipole correction and Gaussian smearing of 0.2 eV, extrapolated to none. r²SCAN+rVV10 relaxed the slabs at a cutoff of 570 eV with a shifted 2×2 mesh, and their energies are single points with a shifted 3×3 mesh. rev-vdW-DF2, vdW-DF2 and RPBE each relaxed the lowest structure and its references again, with no search of its own (so a looser form may be lower in it) and with the slab scaled to its own lattice, at 510 eV (570 for vdW-DF2). The free adsorbate is in a box, at Γ with 0.01 eV of smearing. The DFT code's cutoffs are the middle of a smooth edge, and its single points have its search for lower electronic states. The slab's runs have no spin, and that with the adsorbate was tested for a magnetic state.", "slab": "The slab was cut from the bulk crystal, with 4 atomic layers. The lowest 2 are held at the bulk's places. Its cell has 64 Ir and 4 O, and one adsorbate on one side, which is 0.98 per nm².", "search": "The learned potential PET-MAD with D3 and another learned potential proposed poses from 128 starts and 8 further moves. DFT took a few steps in 6 trials, and went on to relax 2. The search didn't look for reactions with the surface or for sites beneath it, which may lie lower. Starts were put in contact, so a barrier may lie between the gas and a structure here.", "known_errors": "This sort of face wasn't checked against measurements. On others r²SCAN+rVV10 mostly bound small adsorbates too strongly, with mean errors of 23% for atoms, radicals and CO on bare metals, 31% for other molecules there and 41% on bare conducting compounds. Against the RPA on its own structures, on Cu, Ru, Mo and TiN, r²SCAN+rVV10 bound molecules more strongly by 0.42 eV on average (44%, in 38 cases), and atoms and radicals by 0.45 eV (12%, in 17). rev-vdW-DF2 did so by 21% and 13%. In 70 random cases, two searches that were at least as thorough as this one differed by over 0.05 eV in five (by up to 1.2 eV, or about 50%), and in a sixth only one of them found a minimum with the molecule whole. So a lower structure is missed in a few per cent or more. In 25 cases, 1.3 to 2 times the area moved the energy by 0.02 eV on average (1%), and 0.19 at most. On ten metallic faces two more held layers moved CO's and O's energies by 0.06 eV on average (2%), and by 0.13 at most. ", "adsorption_energy_eV": {"r²SCAN+rVV10": -2.8, "rev-vdW-DF2": -2.67, "vdW-DF2": -2.28, "RPBE": -2.08}, "the_same_from_half_of_Br2_eV": {"r²SCAN+rVV10": -1.63, "rev-vdW-DF2": -1.43, "vdW-DF2": -1.23, "RPBE": -0.96}, "in_r²SCAN+rVV10": {"geometry": {"about": "A bond here is a distance within 0.4 Å of the sum of two covalent radii, or 0.3 Å with H.", "binding": "It is bonded to 1 Ir of the surface.", "bonds_to_the_surface": {"adsorbate Br to surface Ir": {"ang": [2.43], "bond_index_ICOBI": [0.52]}}, "height_of_its_lowest_Br_over_the_outermost_O_ang": 1.25, "largest_move_in_the_slab_but_for_H_ang": {"Ir": 0.07}, "shortest_distance_to_its_periodic_images_ang": 10.84}, "parts_of_the_energy_eV": {"straining_the_slab": 0.06, "joining_the_two_in_those_shapes": -2.86}, "rVV10's_term_within_the_whole_eV": -0.25, "bader_charges_e": {"net_on_the_adsorbate's_atoms": -0.27, "at_its_closest_bonds_before_and_after": {"surface Ir": [-0.06, 0.07]}}, "work_function_clean_and_covered_eV": [5.76, 5.96], "d_band_centre_of_the_clean_site_from_the_fermi_level_eV": {"Ir": -2.27}, "moments_muB": {"free_adsorbate": 1.0, "clean_slab": 0.0, "slab_with_the_adsorbate": 0.0, "of_which_on_the_adsorbate_by_hirshfeld": 0.0}, "vibrations": {"about": "Harmonic and unscaled. The slab is fixed but for atoms bonded to the adsorbate (unless 6.5 or more times as heavy as their partner), so some modes are partly the slab's. The zero-point change is with all of it fixed. The adsorbed list has only modes with over 12% of their kinetic energy on the adsorbate. Modes against the surface are rough, and those under 100 cm⁻¹ aren't listed.", "adsorbed_per_cm": [229], "change_of_zero_point_energy_on_adsorption_eV": 0.02}, "other_relaxed_structures": [{"binding": "It is bonded to 3 Ir of the surface, in a hollow with no atom of the next layer beneath it.", "closest_bonds": ["adsorbate Br to surface Ir, 2.55 Å", "adsorbate Br to surface Ir (which had 1 O among its neighbours), 2.69 Å"], "energy_from_the_same_zero_eV": -2.61}], "structure": {"about": "In Å, from the slab's nearest atom, with z along the outward normal.", "cell_ang": [[10.844, 0.0, 0.0], [-5.422, 9.391, 0.0], [0.0, 0.0, 25.0]], "adsorbate": ["Br -0.01 0.01 2.43"], "nearest_atoms_of_the_slab": ["Ir 0.00 0.00 0.00", "O -2.72 1.57 1.17", "O -0.01 -3.14 1.18", "O 2.71 1.57 1.17", "Ir -2.74 -0.08 -0.01", "Ir -1.30 2.41 -0.01", "Ir -1.44 -2.32 -0.01", "Ir 1.29 2.41 -0.01", "Ir 1.43 -2.33 -0.01", "Ir 2.73 -0.07 -0.01"]}}, "as_the_other_functionals_relaxed_it": {"rev-vdW-DF2": {"lattice_longer_by_percent": 0.6, "bond_from_its_Br_to_Ir_ang": 2.44}, "vdW-DF2": {"lattice_longer_by_percent": 4.0, "bond_from_its_Br_to_Ir_ang": 2.53}, "RPBE": {"lattice_longer_by_percent": 1.4, "bond_from_its_Br_to_Ir_ang": 2.47}}, "orbital_levels_from_the_vacuum_eV": {"about": "An empty level within 1.2 eV of the vacuum is left out.", "r²SCAN+rVV10": {"free_adsorbate": {"highest_filled": -7.73, "lowest_empty": -6.78}}}, "runs_below": "They are those on the slab with its adsorbate, and any that ran out of memory. The references' had like inputs, and are left out with their warnings. The first steps were stopped after six on purpose, which the DFT code can call a failure.", "run_times": ["relaxations with a learned potential, and not DFT (69 atoms): 6 s on one shared H100.", "search for poses with the learned potential PET-MAD-S 1.6.0 and D3 (69 atoms): 299 s on 16 vCPUs (AMD EPYC).", "r²SCAN+rVV10 first steps from several poses in the DFT code, 2 runs (69 atoms): 647 to 1,746 s each on 8 vCPUs (AMD EPYC, Intel Xeon).", "r²SCAN+rVV10 forces at displaced structures, for vibrations, in the DFT code (69 atoms): 2,567 s on 8 vCPUs (Intel Xeon).", "r²SCAN+rVV10 single point (69 atoms): 1,025 s on 16 vCPUs (Intel Xeon).", "r²SCAN+rVV10 single point (69 atoms): 405 s on 8 vCPUs (AMD EPYC).", "rev-vdW-DF2 relaxation (69 atoms): 95 s on 8 vCPUs (AMD EPYC).", "rev-vdW-DF2 single point (69 atoms): 142 s on 8 vCPUs (Intel Xeon).", "vdW-DF2 relaxation (69 atoms): 898 s on 8 vCPUs (Intel Xeon).", "vdW-DF2 single point (69 atoms): 81 s on 8 vCPUs (AMD EPYC).", "RPBE relaxation (69 atoms): 274 s on 8 vCPUs (Intel Xeon).", "RPBE single point (69 atoms): 177 s on 8 vCPUs (Intel Xeon)."]}